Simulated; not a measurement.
{"formula": "Rb2TlNp2O7", "space_group": "P-1", "property": "orbital make-up of the electronic states", "method": {"name": "r²SCAN+U (U = 1 eV on Np), with Löwdin's projections of the states", "program": "dft", "known_error": "We haven't tested it with a U on an f shell, and without a U another choice of orbitals often changes a share by 10 to 60% of itself, and typically moves a centre by 0.1 eV, or by 0.3 for an early metal's d and 0.7 for a metal's p."}, "notes": ["The DFT code projects the states on free atoms' orbitals, made orthogonal by Löwdin's method, and our own script averages over energy, so counts and shares are approximate.", "A shell's centre is the mean energy of the middle 80% of its filled states, over all its element's atoms, and its marks are the means around their 10% and 90% points. Its count includes its share of the bonds, so a formally empty shell has one too.", "What a shell has below the lowest energy that is counted, as in the 2s bands of N, O and F, is left out, so its count can be short.", "Energies are from the valence-band top, and states are counted down to −12 eV, or −17 for Rb 4p and Tl 6s. A shell may have gaps between its marks, so its centre is a mean and needn't be a level. Weight in a distant band can pull a mark far out, and the centre too.", "The U lowers the filled states of the shell that it acts on and raises the empty ones, so these figures depend on its size.", "In reality the 5f states of Np are much changed by spin–orbit coupling and by correlation, which are left out, so their figures are only a rough guide.", "The shares of the highest filled and the lowest empty state are means over any states that are degenerate with them. Those within 0.3 eV can differ, since a flatter band nearby can outweigh that state.", "The rest of the states lies in shells that aren't named, such as most elements' outer s, or in no orbital, as between the atoms. Most metals' empty p shells aren't projected on, so their neighbours' counts and shares take in part of that weight.", "The d shell of Np is wide enough to take in part of the neighbours' states, so its weight in the filled states can be too high.", "These states are calculated without spin–orbit coupling, which would split Rb 4p and Tl 6p.", "The remaining notes are on the crystal's structure and ground state.", "The ground state's moments on neptunium are the spins alone, without the orbital moments that spin–orbit coupling brings. The real moments on neptunium, and their order, may be quite different, or they may vanish.", "With spin–orbit coupling a gap in r²SCAN+U is usually too narrow, so it needn't be nearer the real one than the gap without.", "r²SCAN+U can choose the wrong magnetic order, or give one to a crystal that really has none.", "With a U, an order of the f orbitals can distort a crystal far more than it really does."], "caution": "The crystal's structure or ground state is in some doubt; see the notes after the results.", "structure": {"cell": {"a": 6.139, "b": 6.144, "c": 11.686, "alpha": 89.85, "beta": 74.94, "gamma": 89.98}, "sites": [["Rb", "2i", 0.0595, 0.25, 0.3804], ["Rb", "2i", 0.4404, 0.2495, 0.6193], ["Tl", "2i", 0.2505, 0.2505, 0.0001], ["Np", "2i", 0.1554, 0.7505, 0.188], ["Np", "2i", 0.3468, 0.7494, 0.8075], ["O", "2i", 0.0687, 0.7526, 0.3572], ["O", "2i", 0.1069, 0.9876, 0.8096], ["O", "2i", 0.1078, 0.512, 0.8099], ["O", "2i", 0.2466, 0.7484, 0.0102], ["O", "2i", 0.4152, 0.4892, 0.1898], ["O", "2i", 0.4163, 0.0134, 0.19], ["O", "2i", 0.434, 0.7493, 0.6334]], "relaxed_in": "r²SCAN+U (U = 1 eV on Np)", "starting_structure": "a calculated one from the Alexandria database"}, "values": {"filled_shells": {"Rb 4p": {"electrons_per_atom": 5.9, "centre_eV": -10.16, "lower_mark_eV": -10.4, "upper_mark_eV": -10.0}, "Tl 6s": {"electrons_per_atom": 1.8, "centre_eV": -3.33, "lower_mark_eV": -5.6, "upper_mark_eV": -1.0}, "Tl 6p": {"electrons_per_atom": 0.5, "centre_eV": -3.3, "lower_mark_eV": -4.7, "upper_mark_eV": -1.5}, "Np 6d": {"electrons_per_atom": 1.7, "centre_eV": -3.93, "lower_mark_eV": -5.8, "upper_mark_eV": -2.5}, "Np 5f": {"electrons_per_atom": 3.6, "centre_eV": -1.88, "lower_mark_eV": -3.4, "upper_mark_eV": -0.3}, "O 2p": {"electrons_per_atom": 4.6, "centre_eV": -2.73, "lower_mark_eV": -4.4, "upper_mark_eV": -1.3}}, "shares_within_0.3_eV_of_the_valence_band_top_percent": {"Np 5f": 76, "O 2p": 21, "Np 6d": 1, "the rest": 2}, "shares_within_0.3_eV_of_the_conduction_band_bottom_percent": {"Np 5f": 86, "O 2p": 9, "Np 6d": 2, "Tl 6p": 1, "the rest": 2}, "shares_of_the_highest_filled_state_percent": {"Np 5f": 70, "O 2p": 26, "Tl 6p": 1, "the rest": 3}, "shares_of_the_lowest_empty_state_percent": {"Np 5f": 95, "O 2p": 3, "the rest": 2}}, "ground_state": {"method": "r²SCAN+U", "program": "dft", "energy_above_hull_meV_per_atom": 42, "magnetic_order": "antiferromagnetic"}, "notes_on_the_results": {"notes": ["The highest energy at which Rb 4p holds most of the states is −9.93 eV, and the next band begins 4.15 eV above that.", "The remaining notes are on the crystal's structure and ground state.", "The crystal's structure is within 0.1 Å of space group Cmcm.", "The crystal's relaxation began in space group I4/mmm with 12 atoms in the primitive cell, and didn't keep that symmetry.", "The electrons with a U may settle in several states, and this is the lowest that a search found in this cell."]}, "run_times": {"this_property": ["r²SCAN+U single point with density of states (24 atoms, 60 k-points, 450-point k-mesh for the density of states, spin-polarised): 9.6 min on 16 vCPUs (Intel Xeon)."]}}